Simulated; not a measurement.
{"formula": "Tl2VCl3F", "space_group": "Immm", "property": "effective masses", "method": {"name": "r²SCAN+U+rVV10 without spin–orbit coupling or phonons, as the bare bands' conductivity masses, averaged over each edge's carriers at 300 K", "program": "The DFT code and BoltzTraP2 26.3.1"}, "notes": ["A carrier's mass is the harmonic mean over directions.", "The distance to the next band is the least at one k-point, among the states within 0.1 eV of the edge.", "Spin–orbit coupling on its heavy atoms can change the masses markedly.", "The moments are held in their order, which a real crystal may have lost at 300 K. Another order, even of nearly the same energy, can halve or double a heavy mass.", "Values are capped at 50 mₑ. A heavier mass is only rough, and the interpolation's noise can make it far too light.", "These masses can depend strongly on the U, and with the same U two codes differed by a quarter in one of our tests. Real carriers in such a crystal may hop as small polarons, which are left out.", "The remaining notes are on the crystal's structure and ground state.", "In our tests on five chlorides and bromides, the gap in r²SCAN with a U was up to 1.5 eV too narrow. We have tested no fluoride, whose gap may be several eV too narrow.", "With spin–orbit coupling a gap in r²SCAN+U+rVV10 is usually too narrow, so it needn't be nearer the real one than the gap without.", "r²SCAN+U+rVV10 can choose the wrong magnetic order, or give one to a crystal that really has none."], "caution": "Some of these results are doubtful; see the notes after them.", "values": {"electron_mass_mₑ": 0.43, "electron_masses_by_direction_mₑ": {"along a": 0.24, "along b": 0.36, "along c": 38}, "electron_density_of_states_mass_mₑ": 1.2, "effective_density_of_conduction_states_at_300_K_per_cm3": 3.2e+19, "distance_to_the_next_conduction_band_of_its_spin_eV": 0.65, "hole_mass_mₑ": 39, "hole_masses_by_direction_mₑ": {"along b": 22, "along a": 34, "along c": "over 50"}, "hole_density_of_states_mass_mₑ": 24, "effective_density_of_valence_states_at_300_K_per_cm3": 2.9e+21, "distance_to_the_next_valence_band_of_its_spin_eV": 0.0}, "structure": {"cell": {"a": 4.098, "b": 5.006, "c": 16.327}, "sites": [["Tl", "4i", 0, 0, 0.3518], ["V", "2a", 0, 0, 0], ["Cl", "2d", 0.5, 0, 0.5], ["Cl", "4i", 0, 0, 0.1544], ["F", "2b", 0, 0.5, 0.5]], "relaxed_in": "r²SCAN+U+rVV10 (U = 1 eV on V)", "starting_structure": "a calculated one from the Alexandria database"}, "ground_state": {"method": "r²SCAN+U+rVV10", "program": "dft", "energy_above_hull_meV_per_atom": 27, "magnetic_order": "antiferromagnetic"}, "notes_on_the_results": {"notes": ["Holes: 21.6 mₑ along b, 34.1 along a and 490 along c, with a harmonic mean of 38.6. Their density-of-states mass, with all bands and valleys, is 23.7 mₑ. At the edge's own wavevector, the next band of its spin lies 0.02 eV lower. Among the states within 0.1 eV of the edge, that vertical distance falls to zero.", "The magnetic cell is twice as large as the crystal's primitive cell. That folds the bands, so the next band can be the same one, brought from another wavevector."], "on_the_method": {"known_error": "We have no test on magnets or on bands as narrow as its holes', whose masses depend strongly on the functional and the U, and whose real carriers often hop as small polarons."}}, "run_times": {"this_property": ["r²SCAN+U+rVV10 single point with band energies, 7 runs (14 atoms, 135 k-points, spin-polarised): from 17 s (bands at 1 k-point) to 70 s (bands at 215 k-points) on 16 vCPUs, summing to 4.4 min.", "BoltzTraP2, band interpolation and Boltzmann transport (14 atoms, 8 bands, 758 irreducible k-points): 23 s on 4 vCPUs (AMD EPYC).", "Together these used 71 vCPU-minutes."]}}